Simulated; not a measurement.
{"formula": "Cu6TaVTe8", "space_group": "P-4m2", "property": "band gap", "method": {"name": "HSE06, without phonons or spin–orbit coupling, but for the values that name the coupling", "program": "dft", "known_error": "In our tests on nine compounds of Cu with an early transition metal, HSE06 was usually too wide, by 0.3 eV on average, and in two such oxides of Ag it was within 0.25."}, "notes": ["Whether the gap is direct is left open, since the calculated cell is nearly 8 copies of a smaller one, whose bands it folds together.", "The change that spin–orbit coupling makes to the gap is from HSE06 made self-consistent with it."], "values": {"band_gap_eV": 1.39, "gap_type": null, "least_direct_gap_eV": null, "band_gap_with_spin_orbit_eV": 1.27}, "structure": {"cell": {"a": 8.306, "c": 5.872}, "sites": [["Cu", "1a", 0, 0, 0], ["Cu", "1b", 0.5, 0.5, 0], ["Cu", "4i", 0.2504, 0.2504, 0.5], ["Ta", "1c", 0.5, 0.5, 0.5], ["V", "1d", 0, 0, 0.5], ["Te", "4j", 0.2516, 0, 0.2486], ["Te", "4k", 0.239, 0.5, 0.2387]], "relaxed_in": "r²SCAN+rVV10", "starting_structure": "a guess, made by putting other elements into another crystal's structure, and relaxing or resizing it with learned potentials"}, "ground_state": {"method": "r²SCAN+rVV10", "program": "dft", "energy_above_hull_meV_per_atom": 0, "band_gap_eV": 0.82, "band_gap_with_spin_orbit_eV": 0.74, "magnetic_order": "none"}, "run_times": {"this_property": ["HSE06 single point with band energies (16 atoms, 54 k-points, bands at 7 k-points): 65 s on 16 vCPUs (AMD EPYC).", "HSE06 single point (16 atoms, 8 k-points): 17 s on 16 vCPUs (AMD EPYC).", "HSE06+SOC single point (16 atoms, 8 k-points): 2.6 min on 16 vCPUs (AMD EPYC).", "Together these used 63 vCPU-minutes."]}}